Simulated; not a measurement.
{"formula": "Sc5Ir6Ga", "space_group": "Immm", "property": "plasma frequency and Fermi velocity", "method": {"name": "r²SCAN", "program": "The DFT code and BoltzTraP2 26.3.1", "known_error": "In our tests on 28 metals, its plasma frequencies missed the measured ones by 13% in the median and were mostly too high, most of all in the magnets Fe and FeSn, at 1.7 and 2.6 times the measured."}, "notes": ["BoltzTraP2 interpolated the bands from 3306 irreducible k-points. The sums over the Fermi surface are at 300 K, without spin–orbit coupling. The plasma frequency is Drude's, unscreened. All electrons are taken to have one mean free path λ, which isn't calculated. Correlations that make electrons heavier are left out."], "values": {"plasma_frequency_eV": 1.98, "rms_fermi_velocity_1e5_m_per_s": 4.97, "resistivity_times_mean_free_path_1e-16_ohm_m2": 66.4, "lowest_plasma_frequency_eV": 1.85, "highest_plasma_frequency_eV": 2.06, "resistivity_times_mean_free_path_along_best_axis_1e-16_ohm_m2": 64.1, "resistivity_times_mean_free_path_along_worst_axis_1e-16_ohm_m2": 68.0}, "structure": {"cell": {"a": 4.493, "b": 6.356, "c": 13.481}, "sites": [["Sc", "2a", 0, 0, 0], ["Sc", "4i", 0, 0, 0.337], ["Sc", "4j", 0.5, 0, 0.1674], ["Ir", "4h", 0, 0.2477, 0.5], ["Ir", "8l", 0, 0.2519, 0.1652], ["Ga", "2d", 0.5, 0, 0.5]], "relaxed_in": "r²SCAN", "starting_structure": "a calculated one from the Alexandria database"}, "ground_state": {"method": "r²SCAN", "program": "dft", "energy_above_hull_meV_per_atom": 15, "magnetic_order": "none"}, "notes_on_the_results": {"notes": ["The plasma frequency is 2.06 eV along c, 2.04 along a and 1.85 along b, with a root mean square of 1.98. On their own k-mesh, these sums have 0.098 states per eV and atom at the Fermi level.", "The resistivity times λ is 64.1 × 10⁻¹⁶ Ω m² along c, 67.3 along a and 68.0 along b, with a harmonic mean of 66.4."]}, "run_times": {"this_property": ["r²SCAN single point with band energies, 13 runs (12 atoms, 240 k-points): from 9 s (bands at 77 k-points) to 31 s (bands at 320 k-points) on 16 vCPUs (AMD EPYC), summing to 4.9 min.", "BoltzTraP2, band interpolation and Boltzmann transport, 4 runs (12 atoms, 8 bands): from 5 s (77 irreducible k-points) to 15 s (1,178 irreducible k-points) on 4 vCPUs (AMD EPYC), summing to 34 s.", "BoltzTraP2, band interpolation and Boltzmann transport (12 atoms, 8 bands, 3,306 irreducible k-points): 37 s on 32 vCPUs (AMD EPYC).", "Together these used 1.7 vCPU-hours."]}}